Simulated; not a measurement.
{"formula": "YBiO3", "space_group": "R3c", "property": "point defect", "of": {"defect": "Bi on Y's site"}, "method": {"name": "HSE06 supercell at one k-point, with the atoms held where r²SCAN left them after a search in PBEsol, and corrected for its size", "program": "VASP 6.6.1, with our DFT code for the band gap and the permittivities, and pydefect 0.10.1 for the correction"}, "notes": ["Charges from +2 to 0 were calculated, in a supercell of 60 atoms whose images lie 10.5 Å apart. There, at one mean-value k-point, away from Γ, VASP relaxed eleven defect structures with PBEsol, and then, with r²SCAN, the best at each charge that the defect held. A relaxation stops, often at its first step in the second functional, once it is predicted to gain under 4 meV more in the first or 8 meV in the second, and that gain is counted. One that runs out of steps may have up to 50 meV left. The size correction (after Kumagai and Oba) uses a static permittivity of 21 to 26 by axis.", "Only the nearest neighbours are listed, so longer bonds may be left out.", "In such a compound of Bi, HSE06's gap may be too wide as well as too narrow, and the levels' depths err with it.", "The remaining notes are on the crystal's structure and ground state.", "With spin–orbit coupling a gap in r²SCAN is usually too narrow, so it needn't be nearer the real one than the gap without."], "caution": "Some of these results are doubtful; see the notes after them.", "values": {"host_band_gap_eV": 4.3, "stable_charges": [2, 0], "further_charges_may_be_stable": true, "transition_levels": [{"charges": "+2/0", "above_valence_band_eV": 1.27, "below_conduction_band_eV": 3.03}]}, "structure": {"cell": {"a": 6.055, "c": 15.025}, "sites": [["Y", "6a", 0, 0, 0], ["Bi", "6a", 0, 0, 0.2119], ["O", "18b", 0.0464, 0.2907, 0.1118]], "relaxed_in": "r²SCAN", "starting_structure": "a calculated one from the Materials Project"}, "ground_state": {"method": "r²SCAN", "program": "our DFT code", "energy_above_hull_meV_per_atom": 65, "magnetic_order": "none"}, "notes_on_the_results": {"notes": ["VASP then ran HSE06 on three of the defect's structures and on the perfect cell, with the atoms held. Those are the states that were stable in r²SCAN or might become so, and the hybrid hasn't tested any other charge. The valence-band top is the perfect cell's highest level, moved by r²SCAN's step from its k-point to the true top, and the gap of 4.3 eV is HSE06's by our DFT code. These values leave out spin–orbit coupling, which narrows the ground state's gap by 0.46 eV.", "As the Fermi level rises through the gap, the defect's charge goes from +2 to 0. (+2/0) lies 1.27 eV above the valence-band top and 3.03 eV below the conduction-band bottom. It takes more than one electron at once (negative U), and there the charge +1 lies 0.24 eV higher. No negative state was found to be stable in the gap.", "Counting from the valence-band top, the study from r²SCAN's energies, in the same gap, has (+2/0) at 1.36 eV.", "At a charge of +2, it has 6 O at 2.11 to 2.18 Å, where Y had 6 O at 2.22 to 2.35 Å. At a charge of 0, it has 6 O at 2.34 to 2.38 Å, where Y had 6 O at 2.22 to 2.35 Å.", "No run was made at a negative charge, since the search stops where PBEsol shows no level of the defect's own for more electrons, so such a state isn't ruled out.", "The remaining notes are on the crystal's structure and ground state.", "Another structure of this formula, one built by analogy in space group C2/c, lies 14 meV per atom below the crystal.", "Without spin–orbit coupling, a wide gap in r²SCAN of an oxide of Bi is typically within about 10% of the measured edge of absorption."], "on_the_method": {"known_error": "This sort of defect wasn't checked systematically, but donors' levels deeper than 0.1 eV were 0.3 eV from measured ones on average, and anion vacancies' 0.5 eV."}}, "run_times": {"this_property": ["Our DFT code, r²SCAN single point (10 atoms, 4×4×4 k-mesh): 9 s on 4 vCPUs (Intel Xeon Platinum 8488C).", "Our DFT code, HSE06 single point with band energies (10 atoms, 3×3×3 k-mesh, bands at 4 k-points): 24 s on 16 vCPUs (AMD EPYC).", "Our DFT code, r²SCAN single point with band energies (10 atoms, 5×5×5 k-mesh, bands at 4 k-points): 8 s on 4 vCPUs (AMD EPYC).", "Our DFT code, r²SCAN DFPT Γ-point phonons, permittivity and Born charges with their ground state (10 atoms, 4×4×4 k-mesh, further k-points of its own for the field's response): 20 s on 16 vCPUs (AMD EPYC).", "pydefect, finite-size charge corrections, 10 runs: 2 to 4 s each on 4 vCPUs (AMD EPYC), summing to 29 s.", "Its runs, timed or not, include those on the perfect crystal, and the semilocal search for the defect's structures."]}}